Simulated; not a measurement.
{"formula": "AgF", "space_group": "Fm-3m", "property": "relaxed structure and ground state", "method": {"name": "r²SCAN+D3", "program": "dft", "in_general": "The crystal is relaxed with density functional theory in a plane-wave PAW code, using r²SCAN+D3, with spin. That is r²SCAN, a meta-GGA functional, with the D3(BJ) correction for dispersion forces. DFT starts from a learned potential's guess (PET-MAD or PET-OMat) where that lies near the starting structure, and from the starting structure too where the guess goes far. A few collinear magnetic orders are tried wherever a moment survives, and the relaxation keeps the starting symmetry unless such an order lowers it. All this is at 0 K, for perfectly ordered crystals, without zero-point energy, spin–orbit coupling or a Hubbard U. D3 adds an attraction between pairs of atoms, whose strength goes by their elements and their numbers of neighbours. It is used with Becke–Johnson damping and without its three-body term. D4 has one, but its pair terms differ too, since they depend on charges and have other fitted numbers. In the binding between layers, chains or molecules, that difference outweighed the triples in about half of 38 crystals that we compared. For some elements the pairs' strength can change abruptly with the number of neighbours, which put steps of up to 75 meV per atom in the energies of their measured crystals as we scaled the cells. Such steps turned up with Cr, Mn, Fe, Co, Ni, Ge, Mo, Tc, Ru, Pd, In, Sn, W, Re, Tl and Pb, though seldom with some of them."}, "structure": {"cell": {"a": 4.893}, "sites": [["Ag", "4a", 0, 0, 0], ["F", "4b", 0.5, 0.5, 0.5]], "relaxed_in": "r²SCAN+D3", "starting_structure": "a measured one from the Crystallography Open Database", "before_relaxation": {"space_group": "Fm-3m", "cell": {"a": 4.92}, "sites": [["Ag", "4a", 0, 0, 0], ["F", "4b", 0.5, 0.5, 0.5]]}}, "values": {"volume_Å3_per_atom": 14.65, "density_g_per_cm3": 7.19, "formation_energy_eV_per_atom": -1.116, "band_gap_eV": 0.0, "magnetic_order": "none"}, "measured": ["Measured at an unlisted temperature: a = 4.920 Å (Wyckoff, Crystal Structures, volume 1, 1963; COD 9008598). The relaxed volume is 1.6% smaller."], "notes_on_the_results": {"notes": ["Relaxed AgF: space group Fm-3m, 2 atoms in the primitive cell, 14.65 Å³ per atom, 7.19 g/cm³", "Neighbours: Ag has 6 F at 2.45 Å [AgF₆ octahedron]. F has 6 Ag at 2.45 Å. The shortest Ag–Ag distance is 3.46 Å.", "Formation energy: −1.116 eV per atom, from fcc Ag (space group Fm-3m) and F₂ molecules.", "Magnetism: no moments. No lower state came from starting with parallel or opposed spins.", "Band gap (r²SCAN+D3): none, as the valence and conduction bands overlap, by at least 0.06 eV. The density of states at the Fermi level, averaged over about 0.1 eV, is 0.07 per eV per atom."]}, "run_times": {"this_calculation": ["r²SCAN+D3 single point, 7 runs: from 1 s (2 atoms, 9×9×9 k-mesh, light settings) to 8 s (4 atoms, 432 k-points, spin-polarised, light settings) on 4 vCPUs (Intel Xeon), summing to 26 s.", "r²SCAN+D3 relaxation, 2 runs (2 atoms): 7 s (14×14×14 k-mesh, 4 steps) and 17 s (19×19×19 k-mesh, 3 steps) on 4 vCPUs (Intel Xeon).", "r²SCAN+D3 single point with band energies, 3 runs (2 atoms, 11×11×11 k-mesh): from 2 s (bands at 16 k-points) to 4 s (bands at 692 k-points) on 4 vCPUs (Intel Xeon), summing to 9 s.", "s-dftd3, D3 dispersion energies at several volumes (2 atoms): 1 s on 4 vCPUs (AMD EPYC).", "Together these used 4.0 vCPU-minutes."]}}